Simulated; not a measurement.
{"formula": "MnAu", "space_group": "P4/mmm", "property": "Mössbauer parameters", "of": {"nucleus": "197Au"}, "method": {"name": "r²SCAN", "program": "dft", "known_error": "Those of linear gold(I) were 11 to 38% too small, and those of square-planar gold(III) up to 1.9 mm/s off, most of all where the measured one is near zero. These runs use the DFT code's usual PAW data, as the ground state did."}, "notes": ["The hyperfine field rests on the calculated magnetic order, leaves out its orbital and dipolar parts, which can be as large, and isn't given as a value. It has hardly been tested at this nucleus, and may be several times off.", "Spin–orbit coupling is left out, which can move the gradients at and beside Au. In our tests it moved some heavy elements' by next to nothing, and Bi's in Bi₂Se₃ by over half.", "The gradients are those of the magnetic state, whose order, uneven filling of the orbitals or slight distortion can give a site a gradient or an asymmetry that the structure's symmetry forbids.", "The line was fitted to shifts from −1.47 to +2.45 mm/s, so one outside that range may be further off.", "The remaining notes are on the crystal's structure and ground state.", "r²SCAN can give a metal moments that are too large, or that the real one lacks, and can choose the wrong order.", "r²SCAN's large moments on Mn made several metals' volumes over 5% too large in our tests."], "structure": {"cell": {"a": 3.283, "c": 3.052}, "sites": [["Mn", "1a", 0, 0, 0], ["Au", "1d", 0.5, 0.5, 0.5]], "relaxed_in": "r²SCAN", "starting_structure": "a calculated one from the Materials Project"}, "values": {"sites": {"Au": {"isomer_shift_mm_per_s": null, "quadrupole_splitting_mm_per_s": -0.6, "Vzz_1e21_V_per_m2": -5.7, "asymmetry": 0, "Vzz_axis": "along c (towards a neighbouring Au)", "contact_hyperfine_field_T": null}}}, "ground_state": {"method": "r²SCAN", "program": "dft", "energy_above_hull_meV_per_atom": 0, "magnetic_order": "antiferromagnetic"}, "notes_on_the_results": {"notes": ["The parameters are for atoms at rest. Velocities are for the γ ray of 77.3 keV. The splitting has the sign of eQVzz, for the ground level's tabulated quadrupole moment Q of +547 mb (Stone, IAEA, INDC(NDS)-0833, 2021).", "At Au the isomer shift comes out as +3.84 mm/s.", "At Au the calculation gives a contact hyperfine field of zero.", "By Löwdin's projections in the DFT code, Au's d orbitals hold 9.70 electrons, and dxy + dx²−y² − (dxz + dyz)/2 − dz² is 0.00, with z along the axis of Vzz. These counts move charge from anions to cations, so they compare only between sites with like neighbours, and to about 0.03 electron. A positive imbalance makes Vzz more positive, but uneven p orbitals, which aren't counted, often outweigh it.", "The isomer shift is against a source in Pt, from the density at the nucleus by a straight line that is fitted to the measured shifts of 12 sites. It misses those by nearly a fifth of their range, so the shift isn't given as a value.", "The remaining notes are on the crystal's structure and ground state.", "The crystal's relaxation began in space group Pm-3m with 2 atoms in the primitive cell, and didn't keep that symmetry."]}, "run_times": {"this_property": ["r²SCAN single point with electric field gradients (4 atoms, 14,976 k-points, spin-polarised): 70 s on 16 vCPUs (Intel Xeon).", "r²SCAN single point with electric field gradients on a coarser k-mesh as a check (4 atoms, 5,832 k-points, spin-polarised): 1.7 min on 4 vCPUs (Intel Xeon).", "r²SCAN single point (4 atoms, 3,150 k-points, spin-polarised): 37 s on 4 vCPUs (AMD EPYC).", "Together these used 28 vCPU-minutes."]}}